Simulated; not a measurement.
{"formula": "LiBrF4", "space_group": "I-4", "property": "relaxed structure and formation energy", "method": {"name": "r²SCAN", "program": "dft", "known_error": "On oxides and halides in our tests, it missed measured formation enthalpies by 0.07 eV per atom and volumes by 1% on average. Its competing phases and elements may have used any of our builds. Put on one zero, their energies agreed within 0.13 meV per atom in nine of ten, but about one magnetic run in fifty ended in another state."}, "notes": ["A learned potential took the relaxation's first steps, and DFT finished it. No distortion of lower symmetry was looked for, except any that an order of spins or orbitals brings, so the crystal may be unstable against one.", "The hull is built from a list of measured and predicted phases of these elements, in the same method. Most of those were relaxed by a learned potential and then loosely by DFT, which in a few left the potential's cell as it was.", "The formation energy is relative to bcc Li, solid Br₂ and F₂ molecules.", "The gap of a halide in r²SCAN is typically 25 to 35% too narrow, by our tests."], "structure": {"cell": {"a": 6.43, "c": 4.38}, "sites": [["Li", "2a", 0, 0, 0], ["Br", "2c", 0, 0.5, 0.25], ["F", "8g", 0.0919, 0.2174, 0.2493]], "relaxed_in": "r²SCAN", "before_relaxation": {"source": "a calculated one from the Alexandria database", "space_group": "I-4", "cell": {"a": 6.284, "c": 4.905}, "sites": [["Li", "2a", 0, 0, 0], ["Br", "2c", 0, 0.5, 0.25], ["F", "8g", 0.1063, 0.2115, 0.2451]]}}, "values": {"formation_energy_eV_per_atom": -1.662, "energy_above_hull_meV_per_atom": 29, "cohesive_energy_eV_per_atom": 2.73, "band_gap_eV": 3.84, "gap_is_direct": false, "least_direct_gap_eV": 3.96, "density_g_per_cm3": 2.99, "volume_Å3_per_atom": 15.09, "magnetic_order": "none", "dimensions_of_bonding": 3, "is_polar": false, "nearest_neighbours_Å": {"Li–F": 1.87, "Br–F": 1.91}, "neighbours": {"Li": "4 F at 1.87 Å [LiF₄ tetrahedron]", "Br": "4 F at 1.91 Å [BrF₄ square]", "F": "1 Li at 1.87 Å and 1 Br at 1.91 Å"}, "lowest_mixture_of_other_formulas": [{"formula": "BrF3", "space_group": "Cmc2_1", "share_of_atoms": 0.667, "formation_energy_eV_per_atom": -0.918, "structure_is_from": "the Materials Project"}, {"formula": "LiF", "space_group": "Fm-3m", "share_of_atoms": 0.333, "formation_energy_eV_per_atom": -3.171, "structure_is_from": "the Materials Project"}], "energy_above_that_mixture_meV_per_atom": 7}, "notes_on_the_results": {"notes": ["Through its 4 F, Li shares corners with 4 Br. Through its 4 F, Br shares corners with 4 Li.", "The crystal lies 29 meV per atom above another structure of this formula, one built by analogy with a form of LiAgF₄, in space group C2/c. That structure has a formation energy of −1.691 eV per atom and 14.0 Å³ per atom, and is listed with 12 atoms in its primitive cell. On its own mesh of k-points, that structure's gap is 3.5 eV in r²SCAN.", "No moments survive from a start with parallel spins.", "The band gap is indirect, from Γ to the zone-boundary point k = (0.5, 0.5, 0). The least direct gap lies at the zone-boundary point k = (0.5, 0.5, 0). Here k is in the reciprocal axes of the conventional cell."]}, "run_times": {"relaxation_and_ground_state": ["The learned potential PET-MAD, first guess at the structure, which DFT may not use (6 atoms): 9 s on 4 vCPUs (AMD EPYC).", "r²SCAN single point, 2 runs (6 atoms): 6 s (96 k-points, spin-polarised) and 8 s (384 k-points) on 4 vCPUs (Intel Xeon).", "r²SCAN relaxation, 2 runs (6 atoms, 96 k-points): 6 s (2 steps) and 12 s (10 steps) on 4 vCPUs (Intel Xeon).", "r²SCAN single point with band energies, 2 runs (6 atoms, 96 k-points): 7 s (bands at 9 k-points) and 12 s (bands at 107 k-points) on 4 vCPUs (Intel Xeon).", "Together these used 4.0 vCPU-minutes."]}}